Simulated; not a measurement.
{"material": "amorphous SiO₂/largely crystalline HfO₂ with an oxide layer of 75% Ta and 25% V", "family": "dipole layers between amorphous silica and largely crystalline hafnia", "design": {"dopant": "Ta", "codopant": "V", "share": 25}, "added_cations_1e14_per_cm2": {"Ta": 5.44, "V": 1.81}, "method": "Learned potentials made this structure. NEP89 quenched the two films, and PET-MAD relaxed them, and then, with every mass set to 25 u, melted the middle of the stack at 5000 K, held it at 3200 K for 4.5 ps, cooled it to 1400 K in 9 ps and then to 100 K, and relaxed it. r²SCAN at 500 eV (PAW, Γ point, dipole correction) then relaxed it for up to 12 steps, towards 0.12 eV/Å. Atoms tagged 0 stayed where the potentials put them, and those tagged 2 moved as one body. The undoped stacks' and crystalline oxides' values were calculated beforehand in the DFT code, with the same PAW files. A threshold shift is the vacuum step of a blank, which is the same stack with a layer of HfO₂, less this stack's.", "check_against_measurements": "This method missed its check: for six elements, differences between mean shifts were 0.32 V off, where 0.25 was allowed and predicting no change gives 0.44. That supports a large change's direction, and not its size. The other quantities are unchecked. No measured shift was compared for V.", "limits": "There is no silicon channel, gate metal or fixed charge, and the layer was put at the interface by hand. The potentials have no explicit long-range electrostatics. PET-MAD's energies favour large dipoles more than r²SCAN's do, so it probably exaggerates differences between layers. The slab's free faces can set its gap. The melt's height is fixed by an assumed volume for each oxide, which the added thickness mostly repeats.", "note": "This is one small glass. Its step scatters from glass to glass by 0.6 to 1.2 V, depending on the layer, so only the mean of many is a prediction. A state's shares are as the DFT code divides it among the atoms, and another division would give other shares.", "zero_of_the_shifts": "The blank only adds HfO₂ to HfO₂, which should shift nothing, yet its vacuum step lies 0.26 ± 0.05 V from that of the stack with no layer, for an unknown cause. So the zero of these shifts is unsure by about that much, and those from the blank were mostly more negative than the measured ones. This layer's mean shift is negative from the blank and positive from the stack with no layer, so the calculation doesn't show which way it moves a threshold.", "threshold_shift_of_all_cells_V": {"mean": -0.199, "standard_error": 0.051, "cells": 126, "mean_from_the_stack_with_no_layer": 0.058}, "r2SCAN": {"vacuum_step_hafnia_less_silica_eV": -1.638, "slab_gap_eV": 2.387, "highest_filled_state_shares": {"O": 0.94, "Si": 0.0, "Hf": 0.04, "Ta": 0.01, "V": 0.0}, "lowest_empty_state_shares": {"O": 0.28, "Si": 0.0, "Hf": 0.02, "Ta": 0.04, "V": 0.65}, "threshold_shift_V": -0.007, "largest_force_left_eV_per_angstrom": 0.093, "dopants": {"Ta": {"effective_coordination_number": 4.82, "oxygen_bond_angstrom": 1.925, "share_of_its_oxygens_on_Si": 0.15, "share_of_its_oxygens_on_Hf": 0.5}, "V": {"effective_coordination_number": 3.95, "oxygen_bond_angstrom": 1.707, "share_of_its_oxygens_on_Si": 0.0, "share_of_its_oxygens_on_Hf": 0.5}}, "Si_O_Si_bridges": 46, "oxygens_on_one_Si": 4, "O_O_bonds": 0}, "structure_from_the_learned_potentials": {"cell_angstrom": [10.5, 10.5, 30.0], "elements": "O Si Si O O Si Si O O Si O O Si O O O O O Si O O O O O O O O O Si O O Si O O O Si Si O O O Si O O O Si O O Si O O Si Si Si O Si O O O O Si O O Si Si Si O Si Si O O O O O O Hf O Hf Hf O O O O Hf Hf O Hf O O O O O O Hf Hf O O Hf Hf O O Hf O O Hf Hf O O O O Hf Hf O O Hf O O Hf O O O O O Hf O O Hf O Hf O Hf O O O O Hf O O O Hf O O O O Hf O O Ta O O O O O O O V O O Ta O V O O Ta O Ta O O Ta Ta O O O", "tags": "0111010000010110100011110101010100000000111101111010001110010101110110011122112221212211122212112211221222211112112111221212121112222212112211211111111111111111111111111111", "positions_angstrom": [[0.079, 10.281, 7.787], [7.478, 2.87, 11.929], [5.793, 6.054, 9.983], [1.152, 3.568, 9.929], [1.404, 2.57, 7.583], [6.624, 3.511, 9.153], [5.028, 10.358, 7.151], [2.867, 2.865, 5.473], [10.083, 4.404, 7.807], [9.795, 4.608, 6.195], [2.537, 8.238, 8.555], [7.699, 3.117, 10.315], [1.362, 2.436, 5.962], [8.636, 8.159, 11.5], [4.298, 0.764, 10.899], [9.0, 10.304, 5.628], [6.517, 7.503, 9.892], [5.268, 10.115, 8.73], [1.043, 3.939, 8.383], [8.203, 4.44, 5.844], [8.523, 9.187, 9.182], [5.932, 5.483, 11.478], [0.74, 2.11, 12.027], [0.481, 8.83, 10.249], [4.459, 1.349, 6.848], [10.23, 10.122, 12.352], [0.972, 0.906, 5.571], [4.288, 8.72, 11.086], [0.024, 10.211, 6.15], [1.309, 4.761, 12.214], [4.045, 9.175, 6.618], [4.648, 2.325, 11.119], [6.815, 3.069, 7.627], [0.403, 8.743, 5.628], [2.076, 5.134, 7.988], [9.358, 0.05, 8.839], [3.682, 5.298, 8.21], [0.218, 3.483, 5.435], [10.279, 6.094, 5.745], [7.656, 1.917, 5.508], [4.016, 7.976, 12.523], [0.445, 7.412, 12.47], [7.643, 4.188, 12.866], [3.24, 3.032, 11.56], [0.621, 7.326, 6.368], [4.211, 5.689, 9.704], [8.615, 1.768, 12.33], [5.082, 9.966, 10.364], [6.623, 9.86, 10.908], [2.228, 7.192, 6.158], [10.195, 8.633, 11.685], [4.264, 2.882, 6.319], [7.805, 0.562, 6.373], [8.265, 0.832, 7.918], [9.977, 1.12, 11.721], [5.21, 2.936, 9.729], [6.65, 5.124, 8.996], [6.435, 10.212, 6.369], [4.238, 3.925, 7.576], [1.505, 6.327, 11.817], [4.31, 6.599, 7.457], [1.323, 6.453, 10.202], [3.308, 7.849, 7.167], [1.637, 3.346, 11.453], [1.14, 7.745, 9.226], [9.801, 0.919, 10.113], [7.058, 3.302, 6.056], [7.572, 8.652, 10.366], [2.983, 6.762, 12.262], [5.545, 3.432, 5.44], [0.199, 7.421, 7.953], [6.032, 3.26, 16.658], [6.017, 5.744, 19.421], [3.124, 9.692, 17.974], [4.165, 3.756, 23.039], [0.283, 3.759, 24.514], [6.437, 9.427, 20.586], [1.134, 7.048, 17.747], [5.581, 5.511, 22.557], [3.051, 5.506, 22.751], [2.725, 0.255, 24.562], [5.33, 7.312, 13.201], [6.829, 2.005, 24.14], [6.746, 4.417, 18.171], [8.302, 5.506, 22.752], [6.83, 9.004, 24.14], [1.367, 4.8, 17.298], [4.432, 3.798, 20.984], [5.218, 4.586, 14.299], [7.974, 7.254, 24.564], [5.534, 3.759, 24.512], [5.578, 2.009, 22.554], [9.933, 4.441, 16.994], [1.58, 9.003, 24.141], [8.199, 9.079, 19.553], [0.427, 2.732, 19.424], [1.58, 5.505, 24.142], [4.166, 7.256, 23.041], [10.163, 6.385, 15.949], [4.56, 8.443, 16.089], [1.58, 2.005, 24.14], [0.284, 0.259, 24.513], [8.664, 3.584, 18.278], [9.417, 3.756, 23.04], [9.416, 7.257, 23.04], [0.283, 7.26, 24.516], [0.329, 2.01, 22.556], [10.295, 8.664, 18.144], [1.474, 7.68, 19.696], [10.329, 8.927, 20.209], [4.133, 5.514, 19.972], [3.052, 9.005, 22.752], [10.119, 2.757, 15.866], [2.306, 3.206, 18.235], [7.975, 0.254, 24.562], [6.746, 3.031, 19.653], [3.219, 8.912, 19.814], [2.026, 4.877, 19.908], [2.724, 7.253, 24.564], [3.051, 2.007, 22.751], [3.334, 6.935, 18.256], [8.302, 9.006, 22.752], [5.106, 1.981, 20.325], [2.726, 3.755, 24.565], [2.965, 2.099, 19.866], [9.415, 0.257, 23.039], [9.708, 7.165, 20.97], [8.652, 2.161, 19.786], [9.214, 0.909, 18.117], [4.165, 0.256, 23.039], [5.533, 0.26, 24.512], [0.331, 5.51, 22.557], [8.302, 2.007, 22.75], [5.533, 7.259, 24.515], [0.138, 5.33, 20.41], [0.33, 9.009, 22.556], [9.457, 10.072, 15.996], [9.755, 0.496, 20.838], [6.83, 5.505, 24.141], [5.58, 9.009, 22.557], [6.974, 0.77, 20.463], [4.13, 4.251, 18.196], [7.976, 3.755, 24.564], [1.266, 1.524, 20.711], [1.872, 8.115, 16.16], [5.911, 2.403, 12.154], [4.488, 4.114, 16.102], [3.101, 2.959, 16.238], [10.05, 5.894, 18.583], [7.964, 7.868, 16.732], [5.3, 9.022, 19.041], [4.96, 1.362, 18.391], [1.4, 0.259, 15.119], [1.624, 10.103, 20.362], [4.203, 6.887, 16.707], [4.059, 7.346, 20.899], [6.795, 10.157, 17.149], [2.807, 9.518, 15.32], [5.592, 5.911, 16.817], [8.477, 6.638, 15.758], [4.412, 0.029, 20.923], [1.458, 1.385, 17.591], [4.885, 10.32, 17.435], [3.271, 9.005, 13.571], [8.533, 9.636, 17.604], [8.005, 5.167, 16.488], [4.118, 0.349, 15.769], [0.155, 1.054, 16.371], [6.362, 5.619, 13.294], [3.334, 5.843, 15.722], [9.351, 3.814, 20.95], [7.773, 6.616, 14.168]]}, "structure_after_r2SCAN": {"cell_angstrom": [10.5, 10.5, 30.0], "elements": "O Si Si O O Si Si O O Si O O Si O O O O O Si O O O O O O O O O Si O O Si O O O Si Si O O O Si O O O Si O O Si O O Si Si Si O Si O O O O Si O O Si Si Si O Si Si O O O O O O Hf O Hf Hf O O O O Hf Hf O Hf O O O O O O Hf Hf O O Hf Hf O O Hf O O Hf Hf O O O O Hf Hf O O Hf O O Hf O O O O O Hf O O Hf O Hf O Hf O O O O Hf O O O Hf O O O O Hf O O Ta O O O O O O O V O O Ta O V O O Ta O Ta O O Ta Ta O O O", "tags": "0111010000010110100011110101010100000000111101111010001110010101110110011122112221212211122212112211221222211112112111221212121112222212112211211111111111111111111111111111", "positions_angstrom": [[0.079, 10.281, 7.787], [7.533, 2.911, 11.9], [5.815, 6.063, 9.972], [1.157, 3.599, 9.936], [1.404, 2.57, 7.583], [6.64, 3.528, 9.145], [5.028, 10.358, 7.151], [2.867, 2.865, 5.473], [10.083, 4.404, 7.807], [9.795, 4.608, 6.195], [2.537, 8.238, 8.555], [7.732, 3.127, 10.283], [1.362, 2.436, 5.962], [8.648, 8.172, 11.493], [4.364, 0.797, 10.924], [9.0, 10.304, 5.628], [6.534, 7.517, 9.872], [5.268, 10.115, 8.73], [1.043, 3.939, 8.383], [8.203, 4.44, 5.844], [8.535, 9.184, 9.166], [6.005, 5.506, 11.462], [0.755, 2.145, 12.018], [0.474, 8.835, 10.233], [4.459, 1.349, 6.848], [10.251, 10.142, 12.339], [0.972, 0.906, 5.571], [4.323, 8.747, 11.076], [0.024, 10.211, 6.15], [1.384, 4.807, 12.227], [4.045, 9.175, 6.618], [4.686, 2.364, 11.133], [6.815, 3.069, 7.627], [0.403, 8.743, 5.628], [2.076, 5.134, 7.988], [9.358, 0.05, 8.839], [3.682, 5.298, 8.21], [0.218, 3.483, 5.435], [10.279, 6.094, 5.745], [7.656, 1.917, 5.508], [4.128, 8.041, 12.543], [0.466, 7.439, 12.47], [7.797, 4.253, 12.782], [3.264, 3.052, 11.555], [0.621, 7.326, 6.368], [4.231, 5.689, 9.702], [8.634, 1.78, 12.31], [5.114, 9.994, 10.362], [6.657, 9.88, 10.892], [2.228, 7.192, 6.158], [10.21, 8.649, 11.677], [4.264, 2.882, 6.319], [7.805, 0.562, 6.373], [8.265, 0.832, 7.918], [10.002, 1.14, 11.708], [5.232, 2.962, 9.733], [6.662, 5.138, 8.972], [6.435, 10.212, 6.369], [4.238, 3.925, 7.576], [1.573, 6.382, 11.845], [4.31, 6.599, 7.457], [1.402, 6.491, 10.228], [3.308, 7.849, 7.167], [1.664, 3.383, 11.458], [1.147, 7.748, 9.226], [9.815, 0.925, 10.104], [7.058, 3.302, 6.056], [7.587, 8.659, 10.353], [3.022, 6.874, 12.349], [5.545, 3.432, 5.44], [0.199, 7.421, 7.953], [6.441, 3.5, 16.651], [6.472, 5.982, 19.404], [3.577, 9.953, 17.874], [4.627, 3.998, 23.025], [0.745, 4.001, 24.499], [6.873, 9.662, 20.551], [1.59, 7.234, 17.754], [6.042, 5.753, 22.542], [3.513, 5.748, 22.737], [3.187, 0.497, 24.547], [5.483, 7.376, 13.144], [7.29, 2.247, 24.125], [7.179, 4.642, 18.149], [8.764, 5.749, 22.737], [7.291, 9.247, 24.125], [1.776, 5.068, 17.274], [4.891, 4.047, 20.972], [5.5, 4.717, 14.286], [8.436, 7.497, 24.549], [5.996, 4.001, 24.497], [6.04, 2.251, 22.54], [10.337, 4.709, 16.95], [2.042, 9.246, 24.127], [8.635, 9.322, 19.516], [0.878, 3.044, 19.485], [2.041, 5.747, 24.128], [4.628, 7.499, 23.026], [10.527, 6.578, 15.823], [5.011, 8.651, 16.054], [2.041, 2.248, 24.125], [0.746, 0.501, 24.498], [9.096, 3.788, 18.24], [9.879, 3.998, 23.025], [9.878, 7.5, 23.025], [0.745, 7.503, 24.501], [0.791, 2.252, 22.542], [10.696, 8.832, 18.115], [1.923, 7.946, 19.646], [10.771, 9.164, 20.172], [4.608, 5.775, 19.982], [3.514, 9.247, 22.737], [10.591, 3.006, 15.883], [2.723, 3.492, 18.276], [8.437, 0.497, 24.548], [7.176, 3.267, 19.638], [3.675, 9.161, 19.733], [2.463, 5.177, 19.87], [3.186, 7.495, 24.55], [3.513, 2.25, 22.736], [3.825, 7.203, 18.274], [8.763, 9.249, 22.737], [5.544, 2.226, 20.313], [3.187, 3.997, 24.551], [3.405, 2.362, 19.882], [9.877, 0.499, 23.024], [10.176, 7.407, 20.945], [9.077, 2.409, 19.777], [9.682, 1.114, 18.128], [4.626, 0.499, 23.024], [5.995, 0.502, 24.498], [0.792, 5.753, 22.543], [8.764, 2.249, 22.735], [5.995, 7.502, 24.5], [0.559, 5.551, 20.397], [0.792, 9.252, 22.541], [9.914, 10.33, 15.983], [10.208, 0.74, 20.825], [7.292, 5.747, 24.127], [6.042, 9.251, 22.542], [7.416, 0.999, 20.454], [4.546, 4.517, 18.211], [8.437, 3.997, 24.55], [1.708, 1.751, 20.695], [2.307, 8.305, 16.19], [5.959, 2.484, 12.156], [4.873, 4.328, 16.111], [3.503, 3.163, 16.31], [10.467, 6.097, 18.571], [8.379, 8.132, 16.588], [5.746, 9.292, 18.983], [5.388, 1.627, 18.371], [1.862, 0.508, 15.222], [2.076, 10.341, 20.295], [4.644, 7.12, 16.702], [4.523, 7.625, 20.877], [7.262, 10.432, 17.112], [3.233, 9.738, 15.378], [6.021, 6.14, 16.798], [8.84, 6.843, 15.65], [4.863, 0.258, 20.894], [1.859, 1.64, 17.701], [5.369, 10.609, 17.385], [3.548, 9.139, 13.621], [8.986, 9.838, 17.553], [8.398, 5.422, 16.499], [4.617, 0.567, 15.701], [0.588, 1.319, 16.449], [6.602, 5.74, 13.232], [3.74, 6.056, 15.763], [9.743, 4.061, 20.943], [8.055, 6.725, 14.095]]}, "run_times": ["melt and quench of 2 cells with the learned potential PET-MAD, 64 runs (172 atoms): 2,149 to 5,078 s each on 4 vCPUs (AMD EPYC, Intel Xeon).", "r²SCAN relaxation, 128 runs (172 atoms): 144 to 738 s each on 16 vCPUs (AMD EPYC, Intel Xeon).", "HSE06 single point, 4 runs (172 atoms): 580 to 1,245 s each on 16 vCPUs (AMD EPYC, Intel Xeon)."]}